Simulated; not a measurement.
{"formula": "AgGaSe2", "space_group": "I-42d", "property": "vacancy", "of": {"defect": "Se vacancy", "charge": 0}, "method": {"name": "r²SCAN supercell, relaxed in a fixed cell", "program": "dft", "known_error": "In 25 pure metals the vacancy's energy was 0.3 eV from the measured one on average and up to 1.1 eV off, and five vacancies other than O's in compounds with a gap were 0.2 to 1.1 eV too low; no alloy or metallic compound was checked, and of magnetic compounds only two oxides, whose O vacancies were 0.3 and 0.9 eV too high."}, "notes": ["It is in a supercell of 64 atoms that repeats every 12.0 Å.", "In the compound the chemical potential of Se is at most its element's, and wherever it is lower, the vacancy costs less by as much.", "Only the neutral defect was calculated, though in a crystal with a gap a charged one may cost less.", "The remaining notes are on the crystal's structure and ground state.", "r²SCAN puts Cu's and Ag's filled d levels too high, so such a compound's gap is typically 0.6 to 1.1 eV too narrow, and can close."], "values": {"formation_energy_with_its_atom_put_in_its_element_eV": 2.54, "the_same_with_no_atom_moved_eV": 3.64, "element_as": "trigonal Se (space group P3_121)", "change_of_net_moment_muB": 0.0}, "structure": {"cell": {"a": 6.016, "c": 10.995}, "sites": [["Ag", "4a", 0, 0, 0], ["Ga", "4b", 0, 0, 0.5], ["Se", "8d", 0.2823, 0.25, 0.125]], "relaxed_in": "r²SCAN", "starting_structure": "a measured one from the Crystallography Open Database"}, "ground_state": {"method": "r²SCAN", "program": "dft", "energy_above_hull_meV_per_atom": 0, "magnetic_order": "none"}, "notes_on_the_results": {"notes": ["Relaxing moves the nearest atoms: 2 Ga by 0.24 Å inwards; 2 Ag by 1.17 Å inwards. The distances that shorten by 0.4 Å or more, to under 3.6 Å, are 1 Ag–Ag from 4.07 to 2.69 Å, 2 Ag–Ga from 4.25 to 2.85 Å and 2 Ag–Ga from 4.07 to 2.90 Å.", "The crystal's gap in r²SCAN is 0.84 eV, and the vacancy leaves no level deep in it, and no free electrons or holes. Its filled levels lie in the valence band or near it, so any electrons that it frees lie that low, which doesn't rule out a deep donor.", "A learned potential (PET-OMat) gave DFT its first guess. It also pushed the atoms around this vacancy to look for other minima, and the lowest that it reached in that way led DFT to the form that counts. Such a search can miss a still lower one. Also relaxed: the same site from its first guess, 0.23 eV higher (its largest move is Ga's 0.65 Å and its shortest new contact is Ga–Ga at 2.77 Å)."]}, "run_times": {"this_property": ["The learned potential PET-OMat, relaxations of a supercell with a vacancy (63 atoms, 1 defect position): 41 s on 16 vCPUs (AMD EPYC).", "r²SCAN relaxation in a fixed cell, 3 runs (2×2×2 k-mesh): from 34 s (64 atoms, 6 steps) to 70 s (63 atoms, 5 steps) on 16 vCPUs (AMD EPYC), summing to 2.5 min.", "r²SCAN single point, 5 runs (63 atoms): from 53 s (2×2×2 k-mesh, spin-polarised) to 82 s (3×3×3 k-mesh) on 16 vCPUs (AMD EPYC), summing to 5.3 min.", "r²SCAN single point, 2 runs: 5 s (8 atoms, 4×4×4 k-mesh) and 2.0 min (63 atoms, 2×2×2 k-mesh) on 4 vCPUs (Intel Xeon).", "r²SCAN single point (63 atoms, 2×2×2 k-mesh, spin-polarised): 62 s on 16 vCPUs (AMD EPYC).", "r²SCAN single point (63 atoms, 2×2×2 k-mesh, spin-polarised): 4 s on one H100 GPU.", "r²SCAN relaxation in a fixed cell (63 atoms, 2×2×2 k-mesh, 8 steps): 2.6 min on 4 vCPUs (AMD EPYC 9R45).", "Together these used 2.8 vCPU-hours and 4 s of an H100.", "Its runs, timed or not, include those on the perfect crystal, but not any shared ones behind its element's energy."]}}